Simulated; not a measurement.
{"title": "A matched pair for the selective deposition of Ru: Ru(EtCp)₂, with no inhibitor, on Ru(0001) and on ZnO", "precursor": "Ru(EtCp)₂ [bis(ethylcyclopentadienyl)ruthenium]", "co-reactant": "H₂ [hydrogen]", "series": ["Selective deposition: each precursor, with no inhibitor, on two surfaces. The first is bare Ru(0001), and the second is hydroxylated wurtzite ZnO(0001), with 5.6 bridging OH per nm²", "Selective deposition: Ru(EtCp)₂ [bis(ethylcyclopentadienyl)ruthenium], with no inhibitor, on two surfaces. The first is bare Ru(0001), and the second is each member in turn"], "method": "Plane-wave PAW DFT, on periodic slabs. Learned potentials quenched any glass and proposed the poses and paths, and r²SCAN+rVV10 refined the lowest, so it gives the structures, bond lengths and charges. The other functionals' energies are single points on those structures, with hybrids only where the slab has a gap. A lower pose or path may exist, and only a few sorts of first reaction were searched.", "known_errors": "Such calculations failed our test of whether they predict a measured selectivity. A kinetic rule, which we fixed beforehand, turned their energies into a call of growth on one surface, on the other, or with no selectivity. It was right for 22 of 50 published cases (44%), where always saying “no selectivity” is right for 25. Of the 25 selective cases it got 6 and had 3 backwards, and it called 9 of the other 25 selective. Where all the functionals agreed it was right for 19 of 38. On 24 further cases it got 11, as does that same guess. This tests the slabs, the energies and that rule together, and says nothing of any one energy's accuracy. The simpler comparisons of rates that are given here weren't tested themselves, and neither they nor the methods' agreement should be read as a forecast of whether or where a film grows. Each surface is one small, ideal patch, which is taken to stay as it is. A rate is that of the most reactive site that was found, however scarce, so a face with few such sites can seem as reactive as one with many. Steps, grain boundaries, dirt, later reactions, the precursor's decomposition in the gas and the growth of nuclei are left out, so a ratio of first steps' rates isn't a film's selectivity. This method's transition states missed our check against measurements: r²SCAN+rVV10 put 18 of 19, mostly of small molecules on silicon and metals, lower against the gas than experiments do, and was off by 0.38 eV on average (76% of their mean size, or 3.7 decades in a rate at 250 °C), and rev-vdW-DF2 by 0.30 eV (59%). A second check judged r²SCAN+rVV10's mean errors by pass marks that we fixed beforehand. Its measurements are mostly of small molecules, and its desorptions mostly of weakly bound ones, near 200 K. The 55 free-energy barriers to desorption from metals were 22% off, mostly too high, which passes, but is no better than guessing one value for all (rev-vdW-DF2 was 30% off, mostly too low, and misses). Without Au and Ag r²SCAN+rVV10's error is 32%, which would miss. The 31 on bare oxides and graphite were 18% off, which passes (rev-vdW-DF2 was 29% off, and misses). The 20 prefactors of desorption were 1.5 decades off, mostly too high, which only just passes, but is no better than guessing one value for all. The 16 free-energy barriers to a first reaction on metals were 26% off, mostly too low, which misses (rev-vdW-DF2 was 26% off, mostly too low, and misses). The 14 free-energy barriers to a layer's decomposition on metals were 51% off, mostly too high, which misses, and is no better than guessing one value for all (rev-vdW-DF2 was 50% off, and misses). The worst was four times too high, in a perfect layer that left its fragments no free site, and 3 more layers gave no value. The 10 chances that a precursor reacts at a collision were 4.2 decades off, too high in 8, which misses, and is no better than guessing one value for all (rev-vdW-DF2 was 4.0 decades off, too high in 8, and misses). About half of those references are our estimates from the dose that saturates a face, whereas the calculation is for its best site. The 12 chances that H₂ or CH₄ reacts at a collision with a metal were 1.6 decades off, too high in 12, which passes (rev-vdW-DF2 was 1.0 decades off, too high in 10, and passes). The 43 full layers' densities were 27% off, which misses. On metals the outcome was right for 42 of 43 molecules that react on heating, and 18 of 27 that leave whole, which misses. Another 5 of its slowest cases hadn't ended. No rate was checked for a precursor of Mo, Ru or Hf, on a native oxide, or for any precursor on a layer.", "definitions": "Energies are electronic ones, in eV, with no zero-point term. A binding energy, a top and a reaction energy count from the surface and the molecule apart, and are negative where they lie lower. A reaction's top is its highest saddle, or what stands in for one, and its products may lie higher still. Its barrier is that top above the whole molecule's bound state, as it's given. No barrier was searched between that state and the gas or a path's start, so the desorption barrier is taken as the binding's size. A reaction's values are those of the site where its path was followed, and its product may lie lower at another. A table of the fastest reaction's rates takes each method's own fastest at each temperature. A star marks what is bound to the surface, and ·H a molecule or ligand that has taken up a hydrogen.", "rates": {"about": "Rates are by transition-state theory, from each named method's energies on r²SCAN+rVV10's structures, with a value for each temperature. The spread is the range of the methods' logarithms. rev-vdW-DF2 and optB88-vdW are close kin, so their agreement shows little. Gases are ideal, with their translation, rigid rotation, symmetry number and spin. Calculated vibrations are r²SCAN+rVV10's harmonic ones, of the whole molecule and of the surface's light atoms that it engages. A small imaginary one counts as real, and any under 50 cm⁻¹ is raised to that. Estimated vibrations come from a rule of ours, which turns a gas's rigid motions into soft vibrations and is fitted to calculated ones, so their prefactors are only typical ones. On 919 calculated states, most of them outside that fit, it misses the free energy's thermal part by 12% on average (about 13-fold in a rate at 280 °C), and by far more with bulky ligands, so it's shifted to match a like calculated state where there is one. Every site is taken to cover 0.2 nm², to match the calculated one, to ignore its neighbours and to trap each molecule that strikes it while it's empty. Desorption follows from that by detailed balance. “At once” marks a constant over kT/h, about 10¹³ s⁻¹, where this theory fails and no spread is given. A reaction's rate is how fast an unreacted site is converted for good, if that were its only reaction. A product can fall back until its by-product leaves, or until a further step uses it up, which is assumed to take a second. Only the time that a site spends unreacted is counted, so a rate can exceed that step's. An H atom that splits off an arriving molecule on a metal is assumed not to return. The rate includes the wait for a molecule, so it can't exceed the collisions, and methods that all reach that limit may still differ on the barrier. Tunnelling, other conformers and a weakly bound molecule's free gliding are left out, so the spread isn't the whole error. These are single steps on an ideal face, and not rates of growth.", "celsius": [150, 250, 350], "pressures_Pa": {"precursor": 10, "co-reactant": 100}}, "surfaces": {"Ru(0001)": {"is": "bare Ru(0001)", "work_function_eV": {"r²SCAN+rVV10": 5.15}}, "ZnO": {"is": "hydroxylated wurtzite ZnO(0001), with 5.6 bridging OH per nm²", "note": "The slab is undoped, so the field of the crystal's spontaneous polarisation isn't screened by carriers.", "slab's_band_edges_from_the_vacuum_eV": {"r²SCAN+rVV10": {"highest_filled": -4.23, "lowest_empty": -2.67}, "HSE06-D3(BJ)": {"highest_filled": -4.99, "lowest_empty": -2.13}}}}, "precursor_on_the_clean_surfaces": {"Ru(0001)": {"cell": "1.01 nm², 64 atoms before the gas, 3×3 k-points and 510 eV", "doubts": ["Some of these results are doubtful; see the notes after them."], "whole_molecule": {"held_by": "3 bonds between its Ru and the face's Ru and 5 bonds between its C and the face's Ru", "shortest_distances_Å": {"its Ru to the face's Ru": 2.56, "its C to the face's Ru": 2.14}, "its_most_stretched_bond": "Ru–C, by 114%", "bader_charge_of_the_bound_molecule_e": -0.38, "binding_energy_eV": {"r²SCAN+rVV10": -3.15, "rev-vdW-DF2": -2.7, "optB88-vdW": -2.62, "spread": "0.53 eV (17%)"}, "vibrations": "calculated", "desorption": {"log10_prefactor_per_second_at_250_C": 18.1, "log10_rate_constant_per_second": {"r²SCAN+rVV10": [-20.3, -13.0, -8.0], "rev-vdW-DF2": [-15.0, -8.6, -4.3], "optB88-vdW": [-14.0, -7.9, -3.7], "spread": [6.3, 5.1, 4.3]}}}, "fastest_reaction_by_r²SCAN+rVV10_at_250_C": {"equation": "Ru(EtCp)₂ → C₁₄H₁₇Ru* + H*, by C–H scission", "doubts": ["Its top is the highest structure on the lowest way through all that DFT's search calculated, and may be no true saddle.", "Some of these results are doubtful; see the notes after them."], "sort": "scission of one of its C–H bonds", "lengths_at_its_top_Å": {"C–H, parting": 1.44}, "bader_charge_of_the_gas's_atoms_at_its_end_e": -0.59, "barrier_eV": {"r²SCAN+rVV10": 0.21, "rev-vdW-DF2": 0.18, "optB88-vdW": 0.22, "spread": "0.04 eV (19%)"}, "reaction_energy_eV": {"r²SCAN+rVV10": -3.94, "rev-vdW-DF2": -3.44, "optB88-vdW": -3.31, "spread": "0.63 eV (16%)"}, "vibrations": "calculated", "log10_prefactor_per_second_at_250_C": 13.0, "notes_on_the_results": {"doubts": ["An approximate top stands in for its transition state, so its rate is rough.", "On its path the molecule comes near its periodic image, so the values include that contact."]}}, "log10_rate_of_the_fastest_reaction_per_site_per_second": {"r²SCAN+rVV10": [4.2, 4.1, 4.1], "rev-vdW-DF2": [4.2, 4.1, 4.1], "optB88-vdW": [4.2, 4.1, 4.1], "spread": [0.0, 0.0, 0.0]}, "other_reactions": [{"equation": "Ru(EtCp)₂ → Ru(EtCp)* + EtCp*", "no_result": "DFT followed it, but its top, its product or its rate was unsound, so its values are left out. As calculated it wasn't clearly faster than those that are given, though it might be."}], "notes_on_the_results": {"doubts": ["The bound molecule comes within 2.3 Å of its periodic image, so its energy includes that contact.", "The bound molecule has a bond far longer than in the gas (Ru–C, by 114%), so it's only loosely called whole. Its binding, and the barriers that count from it, are those of a molecule that has already opened or partly come apart."]}}, "ZnO": {"cell": "1.08 nm², 114 atoms before the gas, 1×1 k-points and 540 eV", "whole_molecule": {"held_by": "no bond or hydrogen bond, going by distances", "shortest_distances_Å": {"its H to the face's Zn": 2.54}, "bader_charge_of_the_bound_molecule_e": -0.03, "binding_energy_eV": {"r²SCAN+rVV10": -1.16, "rev-vdW-DF2": -0.85, "optB88-vdW": -1.2, "HSE06-D3(BJ)": -1.17, "ωB97M-V": -1.19, "spread": "0.35 eV (30%)"}, "vibrations": "calculated", "desorption": {"log10_prefactor_per_second_at_250_C": 17.7, "log10_rate_constant_per_second": {"r²SCAN+rVV10": [5.0, 7.5, 9.1], "rev-vdW-DF2": [8.7, 10.4, 11.6], "optB88-vdW": [4.6, 7.1, 8.8], "HSE06-D3(BJ)": [5.0, 7.4, 9.0], "ωB97M-V": [4.6, 7.2, 8.8], "spread": [4.1, 3.3, 2.8]}}}, "fastest_reaction_by_r²SCAN+rVV10_at_250_C": {"equation": "Ru(EtCp)₂ → Ru(EtCp)* + EtCp*", "doubts": ["Some of these results are doubtful; see the notes after them."], "sort": "scission of its Ru–EtCp bond", "lengths_at_its_top_Å": {"Ru–C, parting": 3.19, "Ru–O, forming": 2.13, "C–Zn, forming": 3.19}, "bader_charge_of_the_gas's_atoms_at_its_end_e": 0.07, "barrier_eV": {"r²SCAN+rVV10": 1.59, "rev-vdW-DF2": 1.63, "optB88-vdW": 1.54, "HSE06-D3(BJ)": 1.7, "spread": "0.16 eV (10%)"}, "reaction_energy_eV": {"r²SCAN+rVV10": -0.74, "rev-vdW-DF2": -0.47, "optB88-vdW": -0.87, "HSE06-D3(BJ)": -0.83, "spread": "0.40 eV (54%)"}, "vibrations": "calculated", "log10_prefactor_per_second_at_250_C": 13.0, "notes_on_the_results": {"doubts": ["By r²SCAN+rVV10 at 250 °C its product mostly falls back, so its rate rests on the assumed further step, and would be higher if that is quicker.", "One of its bonds parts where no saddle was located, so its saddle is that of another stage.", "On its path the molecule comes near its periodic image, so the values include that contact."]}}, "log10_rate_of_the_fastest_reaction_per_site_per_second": {"r²SCAN+rVV10": [-6.3, -7.1, -7.2], "rev-vdW-DF2": [-10.3, -9.7, -9.0], "optB88-vdW": [-5.2, -5.9, -5.7], "HSE06-D3(BJ)": [-7.5, -6.5, -7.4], "spread": [5.1, 3.8, 3.3]}, "other_reactions": [{"equation": "O–H* + Ru(EtCp)₂ → O–Ru(EtCp)* + EtCpH", "doubts": ["Some of these results are doubtful; see the notes after them."], "r²SCAN+rVV10": {"reaction_energy_with_the_by_product_in_the_gas_eV": 1.4}, "notes_on_the_results": {"doubts": ["A stretch of its way has no located saddle, and a higher one may lie there."]}}]}}, "co_reactant_on_the_clean_surface": {"Ru(0001)": {"cell": "1.01 nm², 64 atoms before the gas, 3×3 k-points and 510 eV", "doubts": ["Some of these results are doubtful; see the notes after them."], "whole_molecule": {"held_by": "2 bonds between its H and the face's Ru", "shortest_distances_Å": {"its H to the face's Ru": 1.7}, "its_most_stretched_bond": "H–H, by 28%", "bader_charge_of_the_bound_molecule_e": -0.07, "binding_energy_eV": {"r²SCAN+rVV10": -0.68, "rev-vdW-DF2": -0.51, "optB88-vdW": -0.43, "spread": "0.25 eV (37%)"}, "vibrations": "calculated", "desorption": {"log10_prefactor_per_second_at_250_C": 14.7, "log10_rate_constant_per_second": {"r²SCAN+rVV10": [7.1, 8.5, 9.5], "rev-vdW-DF2": [9.1, 10.2, 10.9], "optB88-vdW": [10.1, 11.0, 11.6], "spread": [3.0, 2.5, 2.1]}}}, "fastest_reaction_by_r²SCAN+rVV10_at_250_C": {"equation": "H₂ → H* + H*", "doubts": ["Some of these results are doubtful; see the notes after them."], "sort": "scission of its H–H bond", "lengths_at_its_top_Å": {"H–H, parting": 1.17}, "bader_charge_of_the_gas's_atoms_at_its_end_e": -0.56, "barrier_eV": {"r²SCAN+rVV10": 0.02, "rev-vdW-DF2": 0.03, "optB88-vdW": 0.04, "spread": "0.02 eV"}, "top_eV": {"r²SCAN+rVV10": -0.66, "rev-vdW-DF2": -0.48, "optB88-vdW": -0.38, "spread": "0.28 eV (42%)"}, "reaction_energy_eV": {"r²SCAN+rVV10": -1.38, "rev-vdW-DF2": -1.17, "optB88-vdW": -1.04, "spread": "0.34 eV (25%)"}, "vibrations": "calculated", "notes_on_the_results": {"doubts": ["By r²SCAN+rVV10 at 250 °C its H could return within a second, so its rate holds only if that H is carried off."]}}, "log10_rate_of_the_fastest_reaction_per_site_per_second": {"r²SCAN+rVV10": [6.3, 6.2, 6.2], "rev-vdW-DF2": [6.3, 6.2, 6.2], "optB88-vdW": [6.3, 6.2, 6.2], "spread": [0.0, 0.0, 0.0]}, "notes_on_the_results": {"doubts": ["The bound molecule has a bond far longer than in the gas (H–H, by 28%), so it's only loosely called whole."]}}}, "comparison": {"about": "These are calculated steps on ideal slabs, and no forecast of whether or where a film grows, even where the methods agree. A rule that we built on such steps called 22 of 50 published cases of selective deposition rightly (44%), where always saying “no selectivity” gets 25. What follows comes from the same states as the rates above. The precursor's uptake is how often an empty site gains it for at least a second. Where the bound molecule stays that long, every collision is assumed to count, less any that a calculated saddle before that state turns back. Otherwise it's the collisions times the chance of its likeliest reaction that leaves its central atom there. It has a range where a product can fall back or carry that atom off, or where the whole molecule, if it ignored its neighbours, would fill most sites but leaves within a second, as the further step that uses that state up takes a second or no time. Where r²SCAN+rVV10 has a by-product leave within that second, its calculated exit is the further step, and gives no range.", "log10_of_the_precursor's_uptake_on_Ru(0001)_over_that_on_ZnO": {"r²SCAN+rVV10": [10.4, "9.2 to 11.3", "8.5 to 11.3"], "rev-vdW-DF2": [14.5, "12.6 to 13.9", "11.3 to 13.1"], "optB88-vdW": [9.2, "8.4 to 10.0", "7.7 to 9.7"], "spread": [5.3, 4.2, 3.6]}, "at_250_C": "By r²SCAN+rVV10, on Ru(0001) the precursor binds by 3.2 eV and stays, and is assumed to be taken up at every collision, which is an upper limit, as any barrier on its way in is left out. On Ru(0001) its bound state already has a bond far longer than in the gas, and so is partly reacted. On ZnO the precursor is taken up by reacting (Ru(EtCp)₂ → Ru(EtCp)* + EtCp*), at about 10^-7 s⁻¹, or at about 10^-5 s⁻¹ if that product, which can fall back, is used up at once. On ZnO part of that reaction's way has no calculated top, so the rate may be too high. Its calculated uptake is at least tenfold faster on Ru(0001) by all 3 methods."}}